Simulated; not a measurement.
{"formula": "Pt2Bi5", "space_group": "C2/c", "property": "plasma frequency and Fermi velocity", "method": {"name": "r²SCAN+rVV10", "program": "The DFT code and BoltzTraP2 26.3.1", "known_error": "In our tests on 28 metals, its plasma frequencies missed the measured ones by 13% in the median and were mostly too high, most of all in the magnets Fe and FeSn, at 1.7 and 2.6 times the measured."}, "notes": ["BoltzTraP2 interpolated the bands from 9862 irreducible k-points. The sums over the Fermi surface are at 300 K, without spin–orbit coupling. The plasma frequency is Drude's, unscreened. All electrons are taken to have one mean free path λ, which isn't calculated. Correlations that make electrons heavier are left out."], "structure": {"cell": {"a": 16.609, "b": 6.84, "c": 6.7, "beta": 97.2}, "sites": [["Pt", "8f", 0.1474, 0.2473, 0.2878], ["Bi", "4e", 0, 0.0536, 0.25], ["Bi", "8f", 0.0895, 0.4027, 0.9142], ["Bi", "8f", 0.1953, 0.1258, 0.6818]], "relaxed_in": "r²SCAN+rVV10", "starting_structure": "a calculated one from the Alexandria database"}, "values": {"plasma_frequency_eV": 3.56, "rms_fermi_velocity_1e5_m_per_s": 5.38, "resistivity_times_mean_free_path_1e-16_ohm_m2": 22.5, "lowest_plasma_frequency_eV": 3.39, "highest_plasma_frequency_eV": 3.88, "resistivity_times_mean_free_path_along_best_axis_1e-16_ohm_m2": 19.7, "resistivity_times_mean_free_path_along_worst_axis_1e-16_ohm_m2": 24.5}, "ground_state": {"method": "r²SCAN+rVV10", "program": "dft", "energy_above_hull_meV_per_atom": 53, "magnetic_order": "none"}, "notes_on_the_results": {"notes": ["The plasma frequency is 3.88 eV at 16° from [10−1] and 3.39 across that direction, with a root mean square of 3.56. On their own k-mesh, these sums have 0.45 states per eV and atom at the Fermi level.", "The resistivity times λ is 19.7 × 10⁻¹⁶ Ω m² at 9° from [10−1], 24.1 along b and 24.5 at 30° from the normal to the ab plane, with a harmonic mean of 22.5."]}, "run_times": {"this_property": ["r²SCAN+rVV10 single point with band energies, 24 runs (14 atoms, 120 k-points): from 14 s (bands at 65 k-points) to 2.3 min (bands at 986 k-points) on 16 vCPUs, summing to 20 min.", "BoltzTraP2, band interpolation and Boltzmann transport, 4 runs (14 atoms): from 3 s (8 bands, 65 irreducible k-points) to 8 s (8 bands, 1,132 irreducible k-points) on 4 vCPUs, summing to 18 s.", "BoltzTraP2, band interpolation and Boltzmann transport, 2 runs (14 atoms, 8 bands): 28 s (3,506 irreducible k-points) and 5.3 min (9,862 irreducible k-points) on 32 vCPUs (AMD EPYC).", "Together these used 8.5 vCPU-hours."]}}